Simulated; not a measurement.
{"formula": "Mg2Au4Zn", "space_group": "C2/m", "property": "plasma frequency and Fermi velocity", "method": {"name": "r²SCAN", "program": "The DFT code and BoltzTraP2 26.3.1", "known_error": "In our tests on 28 metals, its plasma frequencies missed the measured ones by 13% in the median and were mostly too high, most of all in the magnets Fe and FeSn, at 1.7 and 2.6 times the measured."}, "notes": ["BoltzTraP2 interpolated the bands from 3466 irreducible k-points. The sums over the Fermi surface are at 300 K, without spin–orbit coupling. The plasma frequency is Drude's, unscreened. All electrons are taken to have one mean free path λ, which isn't calculated. Correlations that make electrons heavier are left out."], "values": {"plasma_frequency_eV": 6.89, "rms_fermi_velocity_1e5_m_per_s": 10.1, "resistivity_times_mean_free_path_1e-16_ohm_m2": 11.4, "lowest_plasma_frequency_eV": 6.03, "highest_plasma_frequency_eV": 7.56, "resistivity_times_mean_free_path_along_best_axis_1e-16_ohm_m2": 9.5, "resistivity_times_mean_free_path_along_worst_axis_1e-16_ohm_m2": 14.1}, "structure": {"cell": {"a": 7.517, "b": 4.78, "c": 7.252, "beta": 97.35}, "sites": [["Mg", "4i", 0.2687, 0, 0.7235], ["Au", "4i", 0.1, 0, 0.3599], ["Au", "4i", 0.3645, 0, 0.1194], ["Zn", "2a", 0, 0, 0]], "relaxed_in": "r²SCAN", "starting_structure": "a calculated one from the Alexandria database"}, "ground_state": {"method": "r²SCAN", "program": "dft", "energy_above_hull_meV_per_atom": 85, "magnetic_order": "none"}, "notes_on_the_results": {"notes": ["The plasma frequency is 7.56 eV at 17° from [10−1], 6.98 along b and 6.03 at 19° from [101], with a root mean square of 6.89. On their own k-mesh, these sums have 0.33 states per eV and atom at the Fermi level.", "The resistivity times λ is 9.50 × 10⁻¹⁶ Ω m² at 9° from [10−1], 11.6 along b and 14.1 at 11° from [101], with a harmonic mean of 11.4."]}, "run_times": {"this_property": ["r²SCAN single point with band energies, 9 runs (7 atoms, 384 k-points): from 9 s (bands at 320 k-points) to 26 s (bands at 1,155 k-points) on 16 vCPUs, summing to 2.1 min.", "BoltzTraP2, band interpolation and Boltzmann transport, 3 runs (7 atoms, 4 bands): from 12 s (168 irreducible k-points) to 16 s (1,242 irreducible k-points) on 4 vCPUs (AMD EPYC), summing to 43 s.", "BoltzTraP2, band interpolation and Boltzmann transport (7 atoms, 4 bands, 3,466 irreducible k-points): 34 s on 32 vCPUs (Intel Xeon).", "Together these used 54 vCPU-minutes."]}}